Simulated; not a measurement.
{"formula": "Rb2CaNpO4", "space_group": "P2/m", "property": "Bader charges", "method": {"name": "r²SCAN+U (U = 1 eV on Np), with Bader's analysis of the density", "program": "our DFT code", "known_error": "In our tests on over 100 crystals, our DFT code's and VASP's mean charges of an element differed by 0.01 e in the median, and by about 0.3 e at most, in perchlorates, where our DFT code's match a calculation with all the electrons."}, "notes": ["A Bader charge is not an oxidation state: in a salt it's usually smaller, and in an alloy it also counts how the atoms share the space.", "Our own script averages the atoms' charges, and gives any maximum of the density on a bond between two like atoms of a non-metal or metalloid to those atoms.", "The values leave out spin–orbit coupling.", "The remaining notes are on the crystal's structure and ground state.", "The ground state's moments on neptunium are the spins alone, without the orbital moments that spin–orbit coupling brings. The real moments on neptunium, and their order, may be quite different, or they may vanish.", "With spin–orbit coupling a gap in r²SCAN+U is usually too narrow, so it needn't be nearer the real one than the gap without.", "r²SCAN+U can choose the wrong magnetic order, or give one to a crystal that really has none."], "caution": "The crystal's structure or ground state is in some doubt; see the notes after the results.", "values": {"mean_charges_e": {"Rb": 0.81, "Ca": 1.56, "Np": 2.4, "O": -1.39}, "mean_basin_volumes_Å3": {"Rb": 23.6, "Ca": 12.2, "Np": 17.1, "O": 16.1}}, "structure": {"cell": {"a": 6.079, "b": 3.573, "c": 6.804, "beta": 107.28}, "sites": [["Rb", "1a", 0, 0, 0], ["Rb", "1e", 0.5, 0.5, 0], ["Ca", "1f", 0, 0.5, 0.5], ["Np", "1g", 0.5, 0, 0.5], ["O", "2m", 0.2488, 0, 0.6754], ["O", "2n", 0.2858, 0.5, 0.3192]], "relaxed_in": "r²SCAN+U (U = 1 eV on Np)", "starting_structure": "a calculated one from the Alexandria database"}, "ground_state": {"method": "r²SCAN+U", "program": "our DFT code", "energy_above_hull_meV_per_atom": 0, "magnetic_order": "ferromagnetic", "kind_of_order_is_decided_in_this_method": false}, "notes_on_the_results": {"notes": ["The remaining notes are on the crystal's structure and ground state.", "The magnetic order is undecided, since the lowest states are too close to rank with confidence.", "The gap depends on the order: in r²SCAN+U and on the same k-points, another state, with opposed spins and no net moment, has a gap that is 0.07 eV wider."]}, "run_times": {"this_property": ["Our DFT code, r²SCAN+U single point with Bader charges (8 atoms, 288 k-points, spin-polarised): 41 s on 16 vCPUs (Intel Xeon)."]}}